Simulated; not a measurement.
{"series": "Exchange of hydroxide, oxide or water for L, with a charge of 0, to give W(VI) with 2 × L, at a net charge of −1", "what_changes": "the ligand L", "about": "These values are gathered from the members' own records, and the series may have further members that aren't given here. A pair of members is compared in the methods that have both. The methods disagree on it if two put it in opposite orders, each by more than any stated margin, and it's otherwise too close to tell if one is within that margin. Signs are counted likewise. A percentage is null where the mean size is within the margin. Agreement between methods doesn't show that they're right.", "quantities": [{"quantity": "log₁₀ K of exchange, with 12 outer waters", "methods_and_checks": ["Single points in def2-TZVPD and SMD water, with any CCSD(T) in a local approximation (DLPNO) and near its basis limit, on B3LYP-D4's structures and vibrations of the lowest forms that a learned potential proposed, at 25 °C. Any CCSD(T) has ωB97M-V's outer waters. All methods share their arrangements, which scatter by about 6 kJ/mol a solute, so small differences between members may be chance. We found too few measured constants of this sort to check it. As a rough guide, this is the check of our binding constants. Against 553 binding constants that were measured, or follow from measured constants, ωB97M-V's values with 12 outer waters were 2.5 powers of ten off on average (50% of their mean size), with a mean error of +1.8.", {"for": ["acetate, as C₂H₄O₂", "fluoride, as HF", "glycinate, as C₂H₅NO₂", "oxalate, as C₂H₂O₄", "peroxide, as H₂O₂", "phosphate, as H₃PO₄"], "about": "The local approximation can err more for a metal's oxo ions than for other species. On seven such reactions it was within 0.04 eV of canonical CCSD(T) for four, and off by 1.0, 2.2 and 2.3 powers of ten for the rest, the last being for HMnO₄'s pKa with no outer waters, which it puts at −2.0 against the canonical −4.3 (about 50% off)."}], "members": [{"member": "acetate, as C₂H₄O₂", "note": "[WO₂(C₂H₃O₂)(OH)₂(H₂O)]⁻ + C₂H₄O₂ ⇌ [WO₂(C₂H₃O₂)₂(OH)(H₂O)]⁻ + H₂O.", "ωB97M-V": 0.8, "PBE0-D3(BJ)": 0.7}, {"member": "catecholate, as C₆H₆O₂", "note": "[WO₂(C₆H₄O₂)(OH)(H₂O)]⁻ + C₆H₆O₂ ⇌ [WO(C₆H₄O₂)₂(OH)]⁻ + 2 H₂O.", "PBE0-D3(BJ)": 0.3}, {"member": "fluoride, as HF", "note": "[WO₂F(OH)₂(H₂O)]⁻ + HF ⇌ [WO₂F₂(OH)(H₂O)]⁻ + H₂O.", "ωB97M-V": 3.8, "r²SCAN-D4": 1.0, "CCSD(T)": 3.2}, {"member": "glycinate, as C₂H₅NO₂", "note": "[WO₂(C₂H₄NO₂)(OH)₂]⁻ + C₂H₅NO₂ ⇌ [WO₃(C₂H₄NO₂)(C₂H₅NO₂)]⁻ + H₂O.", "PBE0-D3(BJ)": -0.2, "r²SCAN-D4": -0.4, "CCSD(T)": 0.9}, {"member": "malonate, as C₃H₄O₄", "note": "[WO₂(C₃H₂O₄)(OH)(H₂O)]⁻ + C₃H₄O₄ ⇌ [WO₂(C₃H₃O₄)₂(OH)]⁻ + H₂O.", "ωB97M-V": -3.1, "PBE0-D3(BJ)": -4.0, "r²SCAN-D4": -4.7}, {"member": "oxalate, as C₂H₂O₄", "note": "[WO₂(C₂O₄)(OH)(H₂O)]⁻ + C₂H₂O₄ ⇌ [WO₂(C₂HO₄)(C₂O₄)(H₂O)]⁻ + H₂O. Its record lists a doubt.", "ωB97M-V": -6.4, "PBE0-D3(BJ)": -8.1, "r²SCAN-D4": -8.4, "CCSD(T)": -5.4}, {"member": "peroxide, as H₂O₂", "note": "[WO₂(O₂)(OH)]⁻ + H₂O₂ ⇌ [WO(O₂)₂(OH)(H₂O)]⁻.", "ωB97M-V": 9.3, "PBE0-D3(BJ)": 4.9, "r²SCAN-D4": 7.9, "CCSD(T)": 9.4}, {"member": "phosphate, as H₃PO₄", "note": "[WO₂(HPO₄)(OH)(H₂O)₂]⁻ + H₃PO₄ ⇌ [WO₂(H₂PO₄)₂(OH)(H₂O)]⁻ + H₂O.", "ωB97M-V": -1.2, "PBE0-D3(BJ)": -1.8, "r²SCAN-D4": -3.1, "CCSD(T)": -1.4}, {"member": "silicate, as H₄SiO₄", "note": "[WO₃(H₃SiO₄)]⁻ + H₄SiO₄ + H₂O ⇌ [WO₂(H₃SiO₄)₂(OH)(H₂O)]⁻.", "ωB97M-V": -0.5, "PBE0-D3(BJ)": -5.2, "r²SCAN-D4": -3.0}]}, {"quantity": "log₁₀ K of exchange, with no outer waters", "methods_and_checks": ["Single points in def2-TZVPD and SMD water, with any CCSD(T) in a local approximation (DLPNO) and near its basis limit, on B3LYP-D4's structures and vibrations of the lowest forms that a learned potential proposed, at 25 °C. Each species' form was chosen by ωB97M-V, allowing for outer waters, and so needn't be its lowest without them, or in another method. We found too few measured constants of this sort to check it. As a rough guide, this is the check of our binding constants. Against 553 binding constants that were measured, or follow from measured constants, ωB97M-V's values with no outer waters were 9.3 powers of ten off on average (185% of their mean size), with a mean error of +9.3.", {"for": ["acetate, as C₂H₄O₂", "fluoride, as HF", "glycinate, as C₂H₅NO₂", "oxalate, as C₂H₂O₄", "peroxide, as H₂O₂", "phosphate, as H₃PO₄", "silicate, as H₄SiO₄"], "about": "The local approximation can err more for a metal's oxo ions than for other species. On seven such reactions it was within 0.04 eV of canonical CCSD(T) for four, and off by 1.0, 2.2 and 2.3 powers of ten for the rest, the last being for HMnO₄'s pKa with no outer waters, which it puts at −2.0 against the canonical −4.3 (about 50% off)."}], "members": [{"member": "acetate, as C₂H₄O₂", "note": "[WO₂(C₂H₃O₂)(OH)₂(H₂O)]⁻ + C₂H₄O₂ ⇌ [WO₂(C₂H₃O₂)₂(OH)(H₂O)]⁻ + H₂O.", "ωB97M-V": -1.3, "PBE0-D3(BJ)": -1.7, "r²SCAN-D4": -1.8, "LC-ωPBE-D3(BJ)": -1.4}, {"member": "catecholate, as C₆H₆O₂", "note": "[WO₂(C₆H₄O₂)(OH)(H₂O)]⁻ + C₆H₆O₂ ⇌ [WO(C₆H₄O₂)₂(OH)]⁻ + 2 H₂O.", "ωB97M-V": 1.2, "PBE0-D3(BJ)": 2.3, "r²SCAN-D4": 3.4, "LC-ωPBE-D3(BJ)": 1.1}, {"member": "fluoride, as HF", "note": "[WO₂F(OH)₂(H₂O)]⁻ + HF ⇌ [WO₂F₂(OH)(H₂O)]⁻ + H₂O.", "ωB97M-V": 8.3, "PBE0-D3(BJ)": 7.9, "r²SCAN-D4": 8.6, "LC-ωPBE-D3(BJ)": 8.6, "CCSD(T)": 7.7}, {"member": "glycinate, as C₂H₅NO₂", "note": "[WO₂(C₂H₄NO₂)(OH)₂]⁻ + C₂H₅NO₂ ⇌ [WO₃(C₂H₄NO₂)(C₂H₅NO₂)]⁻ + H₂O.", "ωB97M-V": -1.2, "PBE0-D3(BJ)": -0.5, "r²SCAN-D4": -0.6, "LC-ωPBE-D3(BJ)": -1.1, "CCSD(T)": -0.2}, {"member": "malonate, as C₃H₄O₄", "note": "[WO₂(C₃H₂O₄)(OH)(H₂O)]⁻ + C₃H₄O₄ ⇌ [WO₂(C₃H₃O₄)₂(OH)]⁻ + H₂O.", "ωB97M-V": -1.1, "PBE0-D3(BJ)": 0.0, "r²SCAN-D4": 0.2, "LC-ωPBE-D3(BJ)": -0.6}, {"member": "oxalate, as C₂H₂O₄", "note": "[WO₂(C₂O₄)(OH)(H₂O)]⁻ + C₂H₂O₄ ⇌ [WO₂(C₂HO₄)(C₂O₄)(H₂O)]⁻ + H₂O. Its record lists a doubt.", "ωB97M-V": -2.5, "PBE0-D3(BJ)": -2.3, "r²SCAN-D4": -2.3, "LC-ωPBE-D3(BJ)": -2.4, "CCSD(T)": -1.5}, {"member": "peroxide, as H₂O₂", "note": "[WO₂(O₂)(OH)]⁻ + H₂O₂ ⇌ [WO(O₂)₂(OH)(H₂O)]⁻.", "ωB97M-V": 5.1, "PBE0-D3(BJ)": 3.7, "r²SCAN-D4": 6.8, "LC-ωPBE-D3(BJ)": 4.1, "CCSD(T)": 5.2}, {"member": "phosphate, as H₃PO₄", "note": "[WO₂(HPO₄)(OH)(H₂O)₂]⁻ + H₃PO₄ ⇌ [WO₂(H₂PO₄)₂(OH)(H₂O)]⁻ + H₂O.", "ωB97M-V": 6.9, "PBE0-D3(BJ)": 7.3, "r²SCAN-D4": 6.6, "LC-ωPBE-D3(BJ)": 7.8, "CCSD(T)": 6.7}, {"member": "silicate, as H₄SiO₄", "note": "[WO₃(H₃SiO₄)]⁻ + H₄SiO₄ ⇌ [WO₂(H₃SiO₄)₂(OH)]⁻.", "ωB97M-V": -0.2, "PBE0-D3(BJ)": -0.8, "r²SCAN-D4": 0.3, "LC-ωPBE-D3(BJ)": 0.0}]}, {"quantity": "the product's shortest bond from the centre to that ligand, in Å", "methods_and_checks": ["B3LYP-D4 in C-PCM water, with no outer waters. Each species' form was chosen by ωB97M-V, allowing for outer waters, and so needn't be its lowest without them, or in another method."], "members": [{"member": "acetate, as C₂H₄O₂", "note": "In [WO₂(C₂H₃O₂)₂(OH)(H₂O)]⁻.", "B3LYP-D4": 2.045}, {"member": "catecholate, as C₆H₆O₂", "note": "In [WO(C₆H₄O₂)₂(OH)]⁻.", "B3LYP-D4": 1.97}, {"member": "fluoride, as HF", "note": "In [WO₂F₂(OH)(H₂O)]⁻.", "B3LYP-D4": 1.952}, {"member": "glycinate, as C₂H₅NO₂", "note": "In [WO₃(C₂H₄NO₂)(C₂H₅NO₂)]⁻.", "B3LYP-D4": 2.152}, {"member": "malonate, as C₃H₄O₄", "note": "In [WO₂(C₃H₃O₄)₂(OH)]⁻.", "B3LYP-D4": 2.031}, {"member": "oxalate, as C₂H₂O₄", "note": "In [WO₂(C₂HO₄)(C₂O₄)(H₂O)]⁻.", "B3LYP-D4": 2.017}, {"member": "peroxide, as H₂O₂", "note": "In [WO(O₂)₂(OH)(H₂O)]⁻.", "B3LYP-D4": 1.963}, {"member": "phosphate, as H₃PO₄", "note": "In [WO₂(H₂PO₄)₂(OH)(H₂O)]⁻.", "B3LYP-D4": 2.029}, {"member": "silicate, as H₄SiO₄", "note": "In [WO₂(H₃SiO₄)₂(OH)]⁻.", "B3LYP-D4": 1.985}]}]}